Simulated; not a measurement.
{"formula": "BaBiGaO4", "space_group": "P2_1/m", "property": "elastic stiffness", "method": {"name": "r²SCAN, from the stresses under strains of about 1% with the atoms relaxed, at 0 K", "program": "dft", "known_error": "In our tests of r²SCAN on semiconductors and insulators without moments, the bulk modulus was typically 6% from the measured one (167 crystals), and the shear modulus 4%, mostly too high (57)."}, "notes": ["The constants are the independent ones, in Voigt's notation, with x along a and y in the plane of a and b.", "The first three moduli are a polycrystal's, as Hill's means of Reuss's and Voigt's bounds, and they give the sound speeds and the Debye temperature. The hydrostatic bulk modulus is a single crystal's, in the limit of zero pressure. The minimum conductivity is Cahill's estimate of what vibrations alone would carry in the same solid fully disordered, at high temperature, and isn't the crystal's.", "An elastically stable crystal can still have unstable vibrations.", "The values leave out spin–orbit coupling.", "The remaining notes are on the crystal's structure and ground state.", "With spin–orbit coupling a gap in r²SCAN is usually too narrow, so it needn't be nearer the real one than the gap without."], "structure": {"cell": {"a": 6.38, "b": 5.848, "c": 7.489, "beta": 115.08}, "sites": [["Ba", "2e", 0.2052, 0.25, 0.4677], ["Bi", "2e", 0.3069, 0.25, 0.0352], ["Ga", "2e", 0.78, 0.25, 0.7963], ["O", "2e", 0.9565, 0.25, 0.6596], ["O", "2e", 0.9906, 0.25, 0.061], ["O", "4f", 0.4229, 0.5044, 0.2578]], "relaxed_in": "r²SCAN", "starting_structure": "a calculated one from the Alexandria database"}, "values": {"bulk_modulus_GPa": 41.8, "shear_modulus_GPa": 17.8, "young_modulus_GPa": 46.9, "poisson_ratio": 0.31, "elastically_stable": true, "elastic_constants_GPa": {"C11": 41.9, "C12": 25.5, "C13": 32.1, "C22": 109, "C23": 31.5, "C33": 79.3, "C44": 12.8, "C55": 18.0, "C66": 20.5, "C15": -2.4, "C25": 1.3, "C35": 4.3, "C46": -3.9}, "density_g_per_cm3": 6.3, "hydrostatic_bulk_modulus_GPa": 38.2, "bulk_modulus_bounds_GPa": [38.2, 45.4], "shear_modulus_bounds_GPa": [16.0, 19.7], "universal_anisotropy_index": 1.3, "bulk_over_shear_modulus": 2.34, "young_moduli_along_x_y_z_GPa": [26.3, 90.8, 51.3], "linear_compressibilities_along_x_y_z_per_TPa": [19.2, 3.72, 3.29], "longitudinal_sound_speed_km_per_s": 3.23, "transverse_sound_speed_km_per_s": 1.68, "mean_sound_speed_km_per_s": 1.88, "debye_temperature_K": 214, "minimum_lattice_thermal_conductivity_W_per_m_K": 0.53}, "ground_state": {"method": "r²SCAN", "program": "dft", "energy_above_hull_meV_per_atom": 70, "magnetic_order": "none"}, "notes_on_the_results": {"notes": ["The remaining notes are on the crystal's structure and ground state.", "Without spin–orbit coupling, a wide gap in r²SCAN of an oxide of Bi is typically within about 10% of the measured edge of absorption."]}, "run_times": {"this_property": ["r²SCAN relaxation in a fixed cell for the elastic constants, 9 runs (14 atoms, 72 k-points): from 10 s (4 steps) to 20 s (7 steps) on 16 vCPUs (AMD EPYC), summing to 2.5 min."]}}